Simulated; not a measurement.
{"formula": "FeRh6Al5", "space_group": "Cmmm", "property": "Bader charges", "method": {"name": "r²SCAN, with Bader's analysis of the density", "program": "our DFT code", "known_error": "In our tests on over 100 crystals, our DFT code's and VASP's mean charges of an element differed by 0.01 e in the median, and by about 0.3 e at most, in perchlorates, where our DFT code's match a calculation with all the electrons."}, "notes": ["Sites are numbered by element in the order of the structure's list, and are given only where an element's atoms differ by 0.05 e or more.", "A Bader charge is not an oxidation state: in a salt it's usually smaller, and in an alloy it also counts how the atoms share the space.", "Our own script averages the atoms' charges, and gives any maximum of the density on a bond between two like atoms of a non-metal or metalloid to those atoms.", "Electrons between the atoms, as in an electride, count as an atom's unless the density has a maximum there.", "The remaining notes are on the crystal's structure and ground state.", "r²SCAN puts the magnetic metals Cr, Fe and Co too low in energy beside many of their compounds, so one that has been made can seem unstable, most of all where that element is among its competing phases.", "r²SCAN can give a metal moments that are too large, or that the real one lacks, and can choose the wrong order."], "structure": {"cell": {"a": 4.216, "b": 12.657, "c": 5.953}, "sites": [["Fe", "2a", 0, 0, 0], ["Rh", "4l", 0, 0.5, 0.251], ["Rh", "8n", 0, 0.1673, 0.2508], ["Al", "2d", 0, 0, 0.5], ["Al", "4i", 0, 0.3342, 0], ["Al", "4j", 0, 0.3333, 0.5]], "relaxed_in": "r²SCAN", "starting_structure": "a guess, made by putting other elements into another crystal's structure, and relaxing or resizing it with learned potentials"}, "values": {"mean_charges_e": {"Fe": 0.72, "Rh": -1.84, "Al": 2.07}, "charges_of_unlike_sites_e": {"Rh1": -1.75, "Rh2": -1.89}, "mean_basin_volumes_Å3": {"Fe": 10.0, "Rh": 20.6, "Al": 5.1}}, "ground_state": {"method": "r²SCAN", "program": "our DFT code", "energy_above_hull_meV_per_atom": 5, "magnetic_order": "antiferromagnetic"}, "run_times": {"this_property": ["Our DFT code, r²SCAN single point with Bader charges (24 atoms, 270 k-points, spin-polarised): 69 s on 16 vCPUs (AMD EPYC)."]}}